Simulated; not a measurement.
{"material": "amorphous Si₃N₄ on 4H-SiC", "family": "amorphous insulators on GaN and silicon carbide", "design": {"channel": "4H-SiC", "host": "Si", "guest": "Si", "share": 0.4, "nitrogen": 1}, "what": "one periodic stack of amorphous Si₃N₄ and 4H-SiC(0001), with two interfaces", "formula": "C120H24N80Si174", "method": "Quenched from the melt with the learned potential PET-MAD, and partly relaxed in r²SCAN with the channel's inner planes held. The barriers use this stack's line-up, HSE06 edges for the channel, and dielectric-dependent PBE0 edges for the vibrating glass. The channel is two mirrored halves, whose backs are capped with hydrogen and face each other across a gap.", "check_against_measurements": {"summary": "Barriers for holes were compared with 18 photoemission values from three groups, mostly of simple oxides on GaN. A change of insulator within one group's values was 0.63 eV off, against 1.03 eV for predicting no change, but among the metal oxides alone it was hardly better than predicting no change. Barriers for electrons failed the same check (1.6 eV off, no better than no change), and oxynitrides, the interface's own dipole and the other properties are unchecked.", "properties": {"barrier for holes": {"bar": "missed, with an error in a change of 0.63 eV, where 0.5 was allowed and predicting no change gives 1.03", "least_change_taken_as_resolved": "0.65 eV"}}, "failed": {"barrier for electrons": "an error in a change of 1.63 eV, against a bar of 0.50 and 1.60 for predicting no change"}}, "known_limit": "Against 12 measured cases on GaN and SiC, ten of this method's conduction edges were within about 0.8 eV, as often high as low. MgO's was about 3 eV too low, and that of an oxide of Al and Ti 1.5 eV too high. So a change in the barrier for electrons between insulators was no better than predicting none.", "caveats": ["By our own rule, a cell is partly crystallised if its cations' strongest Bragg peak is over half a perfect crystal's. Glassy ones have 0.15 to 0.4 of it, and some lie between.", "The hybrid's gaps of these glasses can miss those of real films by about 2 eV either way. Silica's is 9.9 eV against a measured 8.9 (Afanas'ev and Stesmans, 2000), and MgO's barriers on GaN are 2.3 eV for holes and 0.1 for electrons, against a measured 1.2 and 2.8 (Supardan and colleagues, 2019)."], "quench_ps": 13.8, "partly_crystallised": false, "strongest_bragg_peak_of_the_cations": 0.244, "barriers_ev": {"electrons": 0.621, "holes": 0.896}, "r2scan_gap_at_one_k_point_ev": 0.06, "largest_force_left_ev_angstrom": 0.489, "structure_from_learned_potential": {"lattice_angstrom": [[9.228, 5.328, 0.0], [-9.228, 5.328, 0.0], [0.0, 0.0, 46.62]], "sites_fractional": [["Si", 0.9878, 0.5005, 0.5877], ["Si", 0.1645, 0.8375, 0.5812], ["Si", 0.0039, 0.0108, 0.5859], ["Si", 0.1681, 0.3503, 0.5889], ["Si", 0.3375, 0.6786, 0.5915], ["Si", 0.3305, 0.1733, 0.5886], ["Si", 0.4977, 0.5121, 0.5885], ["Si", 0.6736, 0.8423, 0.5868], ["Si", 0.4991, 0.0056, 0.5887], ["Si", 0.6576, 0.3325, 0.5875], ["Si", 0.8238, 0.6623, 0.5879], ["Si", 0.8369, 0.1758, 0.5884], ["C", 0.1648, 0.6692, 0.5767], ["C", 0.3318, 0.0062, 0.5744], ["C", 0.1694, 0.1784, 0.575], ["C", 0.3329, 0.5113, 0.5749], ["C", 0.501, 0.84, 0.5759], ["C", 0.4947, 0.3386, 0.5753], ["C", 0.6659, 0.6722, 0.5735], ["C", 0.8368, 0.0098, 0.5736], ["C", 0.6656, 0.1695, 0.5751], ["C", 0.8259, 0.5003, 0.5735], ["C", 0.9959, 0.8356, 0.5754], ["C", 0.9995, 0.3407, 0.5742], ["Si", 0.1669, 0.666, 0.5338], ["Si", 0.3337, 0.0016, 0.5331], ["Si", 0.1678, 0.17, 0.5339], ["Si", 0.3334, 0.5025, 0.5342], ["Si", 0.5, 0.8339, 0.5344], ["Si", 0.4988, 0.3346, 0.5341], ["Si", 0.6661, 0.6669, 0.5335], ["Si", 0.8338, 0.0021, 0.5334], ["Si", 0.667, 0.1669, 0.5341], ["Si", 0.8314, 0.4992, 0.5334], ["Si", 0.9985, 0.8332, 0.5332], ["Si", 0.9997, 0.3341, 0.5338], ["C", 0.1667, 0.5, 0.5204], ["C", 0.3333, 0.8333, 0.5204], ["C", 0.1667, 1.0, 0.5204], ["C", 0.3333, 0.3333, 0.5204], ["C", 0.5, 0.6667, 0.5204], ["C", 0.5, 0.1667, 0.5204], ["C", 0.6667, 0.5, 0.5204], ["C", 0.8333, 0.8333, 0.5204], ["C", 0.6667, 1.0, 0.5204], ["C", 0.8333, 0.3333, 0.5204], ["C", 0.0, 0.6667, 0.5204], ["C", 0.0, 0.1667, 0.5204], ["Si", 0.1667, 0.5, 0.4798], ["Si", 0.3333, 0.8333, 0.4798], ["Si", 0.1667, 1.0, 0.4798], ["Si", 0.3333, 0.3333, 0.4798], ["Si", 0.5, 0.6667, 0.4798], ["Si", 0.5, 0.1667, 0.4798], ["Si", 0.6667, 0.5, 0.4798], ["Si", 0.8333, 0.8333, 0.4798], ["Si", 0.6667, 1.0, 0.4798], ["Si", 0.8333, 0.3333, 0.4798], ["Si", 0.0, 0.6667, 0.4798], ["Si", 0.0, 0.1667, 0.4798], ["C", 0.1667, 0.6667, 0.4663], ["C", 0.3333, 0.0, 0.4663], ["C", 0.1667, 0.1667, 0.4663], ["C", 0.3333, 0.5, 0.4663], ["C", 0.5, 0.8333, 0.4663], ["C", 0.5, 0.3333, 0.4663], ["C", 0.6667, 0.6667, 0.4663], ["C", 0.8333, 0.0, 0.4663], ["C", 0.6667, 0.1667, 0.4663], ["C", 0.8333, 0.5, 0.4663], ["C", 0.0, 0.8333, 0.4663], ["C", 0.0, 0.3333, 0.4663], ["Si", 0.1667, 0.6667, 0.4258], ["Si", 0.3333, 0.0, 0.4258], ["Si", 0.1667, 0.1667, 0.4258], ["Si", 0.3333, 0.5, 0.4258], ["Si", 0.5, 0.8333, 0.4258], ["Si", 0.5, 0.3333, 0.4258], ["Si", 0.6667, 0.6667, 0.4258], ["Si", 0.8333, 0.0, 0.4258], ["Si", 0.6667, 0.1667, 0.4258], ["Si", 0.8333, 0.5, 0.4258], ["Si", 0.0, 0.8333, 0.4258], ["Si", 0.0, 0.3333, 0.4258], ["C", 1.0, 0.5, 0.4124], ["C", 0.1667, 0.8333, 0.4124], ["C", 0.0, 0.0, 0.4124], ["C", 0.1667, 0.3333, 0.4124], ["C", 0.3333, 0.6667, 0.4124], ["C", 0.3333, 0.1667, 0.4124], ["C", 0.5, 0.5, 0.4124], ["C", 0.6667, 0.8333, 0.4124], ["C", 0.5, 1.0, 0.4124], ["C", 0.6667, 0.3333, 0.4124], ["C", 0.8333, 0.6667, 0.4124], ["C", 0.8333, 0.1667, 0.4124], ["Si", 1.0, 0.5, 0.3718], ["Si", 0.1667, 0.8333, 0.3718], ["Si", 0.0, 0.0, 0.3718], ["Si", 0.1667, 0.3333, 0.3718], ["Si", 0.3333, 0.6667, 0.3718], ["Si", 0.3333, 0.1667, 0.3718], ["Si", 0.5, 0.5, 0.3718], ["Si", 0.6667, 0.8333, 0.3718], ["Si", 0.5, 1.0, 0.3718], ["Si", 0.6667, 0.3333, 0.3718], ["Si", 0.8333, 0.6667, 0.3718], ["Si", 0.8333, 0.1667, 0.3718], ["C", 0.1667, 0.6667, 0.3583], ["C", 0.3333, 0.0, 0.3583], ["C", 0.1667, 0.1667, 0.3583], ["C", 0.3333, 0.5, 0.3583], ["C", 0.5, 0.8333, 0.3583], ["C", 0.5, 0.3333, 0.3583], ["C", 0.6667, 0.6667, 0.3583], ["C", 0.8333, 0.0, 0.3583], ["C", 0.6667, 0.1667, 0.3583], ["C", 0.8333, 0.5, 0.3583], ["C", 0.0, 0.8333, 0.3583], ["C", 0.0, 0.3333, 0.3583], ["H", 0.1667, 0.6667, 0.3353], ["H", 0.3333, 0.0, 0.3353], ["H", 0.1667, 0.1667, 0.3353], ["H", 0.3333, 0.5, 0.3353], ["H", 0.5, 0.8333, 0.3353], ["H", 0.5, 0.3333, 0.3353], ["H", 0.6667, 0.6667, 0.3353], ["H", 0.8333, 0.0, 0.3353], ["H", 0.6667, 0.1667, 0.3353], ["H", 0.8333, 0.5, 0.3353], ["H", 0.0, 0.8333, 0.3353], ["H", 0.0, 0.3333, 0.3353], ["Si", 0.0079, 0.5048, 0.9989], ["Si", 0.1796, 0.8352, 0.9984], ["Si", 0.0022, 0.999, 0.9985], ["Si", 0.1632, 0.3311, 1.0], ["Si", 0.3383, 0.6655, 0.9996], ["Si", 0.3369, 0.1692, 0.0006], ["Si", 0.4983, 0.495, 0.9986], ["Si", 0.6687, 0.8295, 0.9975], ["Si", 0.5033, 0.002, 0.0021], ["Si", 0.672, 0.3348, 0.0029], ["Si", 0.8341, 0.6637, 0.999], ["Si", 0.828, 0.1679, 0.9973], ["C", 0.1728, 0.6668, 0.0138], ["C", 0.3369, 0.0037, 0.0145], ["C", 0.165, 0.1652, 0.0133], ["C", 0.3332, 0.4971, 0.0131], ["C", 0.5033, 0.8313, 0.0129], ["C", 0.5029, 0.3352, 0.014], ["C", 0.6659, 0.6637, 0.0128], ["C", 0.8329, 0.9989, 0.011], ["C", 0.6674, 0.1669, 0.0155], ["C", 0.8402, 0.5038, 0.0137], ["C", 0.0039, 0.8322, 0.0114], ["C", 0.9977, 0.3329, 0.0127], ["Si", 0.1679, 0.6667, 0.0538], ["Si", 0.3336, 0.0006, 0.0542], ["Si", 0.1657, 0.166, 0.0538], ["Si", 0.3332, 0.4996, 0.0537], ["Si", 0.5006, 0.8323, 0.0537], ["Si", 0.5002, 0.3339, 0.0542], ["Si", 0.6663, 0.6661, 0.0534], ["Si", 0.8329, 1.0, 0.0529], ["Si", 0.6673, 0.1667, 0.0548], ["Si", 0.8354, 0.5015, 0.054], ["Si", 0.0008, 0.8331, 0.0529], ["Si", 0.9989, 0.3329, 0.0534], ["C", 0.1667, 0.5, 0.0674], ["C", 0.3333, 0.8333, 0.0674], ["C", 0.1667, 1.0, 0.0674], ["C", 0.3333, 0.3333, 0.0674], ["C", 0.5, 0.6667, 0.0674], ["C", 0.5, 0.1667, 0.0674], ["C", 0.6667, 0.5, 0.0674], ["C", 0.8333, 0.8333, 0.0674], ["C", 0.6667, 1.0, 0.0674], ["C", 0.8333, 0.3333, 0.0674], ["C", 0.0, 0.6667, 0.0674], ["C", 0.0, 0.1667, 0.0674], ["Si", 0.1667, 0.5, 0.108], ["Si", 0.3333, 0.8333, 0.108], ["Si", 0.1667, 1.0, 0.108], ["Si", 0.3333, 0.3333, 0.108], ["Si", 0.5, 0.6667, 0.108], ["Si", 0.5, 0.1667, 0.108], ["Si", 0.6667, 0.5, 0.108], ["Si", 0.8333, 0.8333, 0.108], ["Si", 0.6667, 1.0, 0.108], ["Si", 0.8333, 0.3333, 0.108], ["Si", 0.0, 0.6667, 0.108], ["Si", 0.0, 0.1667, 0.108], ["C", 0.1667, 0.6667, 0.1215], ["C", 0.3333, 0.0, 0.1215], ["C", 0.1667, 0.1667, 0.1215], ["C", 0.3333, 0.5, 0.1215], ["C", 0.5, 0.8333, 0.1215], ["C", 0.5, 0.3333, 0.1215], ["C", 0.6667, 0.6667, 0.1215], ["C", 0.8333, 0.0, 0.1215], ["C", 0.6667, 0.1667, 0.1215], ["C", 0.8333, 0.5, 0.1215], ["C", 0.0, 0.8333, 0.1215], ["C", 0.0, 0.3333, 0.1215], ["Si", 0.1667, 0.6667, 0.162], ["Si", 0.3333, 0.0, 0.162], ["Si", 0.1667, 0.1667, 0.162], ["Si", 0.3333, 0.5, 0.162], ["Si", 0.5, 0.8333, 0.162], ["Si", 0.5, 0.3333, 0.162], ["Si", 0.6667, 0.6667, 0.162], ["Si", 0.8333, 0.0, 0.162], ["Si", 0.6667, 0.1667, 0.162], ["Si", 0.8333, 0.5, 0.162], ["Si", 0.0, 0.8333, 0.162], ["Si", 0.0, 0.3333, 0.162], ["C", 1.0, 0.5, 0.1754], ["C", 0.1667, 0.8333, 0.1754], ["C", 0.0, 0.0, 0.1754], ["C", 0.1667, 0.3333, 0.1754], ["C", 0.3333, 0.6667, 0.1754], ["C", 0.3333, 0.1667, 0.1754], ["C", 0.5, 0.5, 0.1754], ["C", 0.6667, 0.8333, 0.1754], ["C", 0.5, 1.0, 0.1754], ["C", 0.6667, 0.3333, 0.1754], ["C", 0.8333, 0.6667, 0.1754], ["C", 0.8333, 0.1667, 0.1754], ["Si", 1.0, 0.5, 0.216], ["Si", 0.1667, 0.8333, 0.216], ["Si", 0.0, 0.0, 0.216], ["Si", 0.1667, 0.3333, 0.216], ["Si", 0.3333, 0.6667, 0.216], ["Si", 0.3333, 0.1667, 0.216], ["Si", 0.5, 0.5, 0.216], ["Si", 0.6667, 0.8333, 0.216], ["Si", 0.5, 1.0, 0.216], ["Si", 0.6667, 0.3333, 0.216], ["Si", 0.8333, 0.6667, 0.216], ["Si", 0.8333, 0.1667, 0.216], ["C", 0.1667, 0.6667, 0.2296], ["C", 0.3333, 0.0, 0.2296], ["C", 0.1667, 0.1667, 0.2296], ["C", 0.3333, 0.5, 0.2296], ["C", 0.5, 0.8333, 0.2296], ["C", 0.5, 0.3333, 0.2296], ["C", 0.6667, 0.6667, 0.2296], ["C", 0.8333, 0.0, 0.2296], ["C", 0.6667, 0.1667, 0.2296], ["C", 0.8333, 0.5, 0.2296], ["C", 0.0, 0.8333, 0.2296], ["C", 0.0, 0.3333, 0.2296], ["H", 0.1667, 0.6667, 0.2525], ["H", 0.3333, 0.0, 0.2525], ["H", 0.1667, 0.1667, 0.2525], ["H", 0.3333, 0.5, 0.2525], ["H", 0.5, 0.8333, 0.2525], ["H", 0.5, 0.3333, 0.2525], ["H", 0.6667, 0.6667, 0.2525], ["H", 0.8333, 0.0, 0.2525], ["H", 0.6667, 0.1667, 0.2525], ["H", 0.8333, 0.5, 0.2525], ["H", 0.0, 0.8333, 0.2525], ["H", 0.0, 0.3333, 0.2525], ["N", 0.3739, 0.2984, 0.7249], ["N", 0.5185, 0.1766, 0.6786], ["N", 0.2728, 0.4892, 0.8655], ["N", 0.8435, 0.4713, 0.9195], ["Si", 0.1774, 0.5754, 0.8786], ["Si", 0.0576, 0.6913, 0.849], ["Si", 0.8476, 0.8292, 0.947], ["N", 0.8674, 0.9476, 0.8389], ["Si", 0.903, 0.6368, 0.7927], ["Si", 0.1627, 0.0821, 0.6431], ["Si", 0.3997, 0.2785, 0.8328], ["Si", 0.7026, 0.707, 0.7053], ["Si", 0.8562, 0.0127, 0.6361], ["Si", 0.8148, 0.7731, 0.8426], ["Si", 0.9819, 0.7885, 0.7297], ["N", 0.6751, 0.8064, 0.9592], ["N", 0.0141, 0.5174, 0.8593], ["Si", 0.6879, 0.7938, 0.8936], ["N", 0.7045, 0.318, 0.8662], ["Si", 0.8416, 0.4624, 0.7494], ["Si", 0.7017, 0.3323, 0.9033], ["N", 0.1492, 0.9575, 0.7257], ["N", 0.5461, 0.9251, 0.674], ["Si", 0.9619, 0.5386, 0.6902], ["Si", 0.598, 0.5289, 0.806], ["Si", 0.4076, 0.8587, 0.6479], ["Si", 0.5298, 0.1875, 0.8568], ["N", 0.2239, 0.7339, 0.7567], ["N", 0.0668, 0.7392, 0.9175], ["N", 0.416, 0.8826, 0.914], ["Si", 0.3829, 0.4665, 0.71], ["N", 0.5403, 0.4364, 0.7773], ["N", 0.8861, 0.3752, 0.8097], ["Si", 0.6801, 0.17, 0.9551], ["N", 0.2671, 0.2469, 0.9185], ["N", 0.8669, 0.8546, 0.7187], ["Si", 0.5863, 0.011, 0.8981], ["N", 0.3654, 0.9108, 0.7965], ["N", 0.1427, 0.527, 0.9141], ["N", 0.8532, 0.8256, 0.9102], ["Si", 0.1589, 0.8945, 0.6903], ["Si", 0.2628, 0.1331, 0.7424], ["Si", 0.8866, 0.0646, 0.8645], ["N", 0.2116, 0.5749, 0.7972], ["Si", 0.2183, 0.7389, 0.795], ["Si", 0.006, 0.3635, 0.6393], ["N", 0.1116, 0.0211, 0.6764], ["Si", 0.1239, 0.3006, 0.7442], ["N", 0.2265, 0.751, 0.866], ["N", 0.3461, 0.4878, 0.6772], ["N", 0.6909, 0.709, 0.6719], ["N", 0.0465, 0.3742, 0.7644], ["N", 0.6398, 0.3199, 0.6251], ["Si", 0.1483, 0.1831, 0.799], ["N", 0.9014, 0.6546, 0.7551], ["N", 0.6463, 0.6982, 0.8613], ["N", 0.1159, 0.297, 0.8173], ["N", 0.9481, 0.4753, 0.624], ["N", 0.042, 0.5163, 0.9626], ["Si", 0.3596, 0.9224, 0.7564], ["Si", 0.3744, 0.8652, 0.9492], ["Si", 0.9496, 0.3076, 0.7035], ["N", 0.1573, 0.3278, 0.9622], ["Si", 0.1782, 0.4914, 0.948], ["N", 0.1725, 0.3889, 0.626], ["N", 0.7198, 0.9693, 0.8883], ["N", 0.064, 0.7226, 0.8118], ["N", 0.326, 0.1891, 0.9646], ["N", 0.1483, 0.1756, 0.7633], ["N", 0.3989, 0.2378, 0.8681], ["N", 0.7738, 0.6586, 0.8121], ["N", 0.9491, 0.4513, 0.7224], ["Si", 0.0579, 0.404, 0.8], ["N", 0.4911, 0.4907, 0.9604], ["N", 0.4975, 0.5474, 0.6246], ["Si", 0.6761, 0.3051, 0.6963], ["N", 0.6737, 0.3701, 0.7312], ["N", 0.0235, 0.7198, 0.6978], ["N", 0.6729, 0.1702, 0.9181], ["N", 0.6858, 0.3321, 0.9668], ["N", 0.022, 0.1985, 0.7146], ["Si", 0.019, 0.5764, 0.9286], ["Si", 0.008, 0.821, 0.8962], ["Si", 0.7911, 0.4743, 0.6383], ["N", 0.4786, 0.0105, 0.6255], ["Si", 0.2357, 0.1504, 0.8869], ["N", 0.7872, 0.4581, 0.6751], ["N", 0.4812, 0.0275, 0.8714], ["N", 0.0148, 0.0243, 0.6232], ["Si", 0.4964, 0.1714, 0.6413], ["N", 0.8237, 0.6573, 0.9614], ["N", 0.7929, 0.6285, 0.6244], ["Si", 0.4536, 0.9968, 0.6945], ["N", 0.3545, 0.0831, 0.7642], ["N", 0.5841, 0.3852, 0.9199], ["Si", 0.5138, 0.6523, 0.945], ["Si", 0.4695, 0.5599, 0.8669], ["N", 0.511, 0.2078, 0.821], ["N", 0.7638, 0.198, 0.6978], ["Si", 0.731, 0.4839, 0.9445], ["N", 0.2988, 0.8947, 0.6729], ["Si", 0.7146, 0.0452, 0.6803], ["Si", 0.3417, 0.5248, 0.6436], ["Si", 0.3098, 0.9038, 0.8872], ["N", 0.4745, 0.465, 0.8335], ["N", 0.8542, 0.4557, 0.7876], ["N", 0.1895, 0.9729, 0.8899], ["Si", 0.4276, 0.3262, 0.9393], ["N", 0.5258, 0.0091, 0.9656], ["N", 0.8665, 0.178, 0.6263], ["N", 0.357, 0.6606, 0.9601], ["N", 0.8552, 0.0233, 0.6729], ["N", 0.2538, 0.1342, 0.8152], ["Si", 0.8659, 0.359, 0.8483], ["N", 0.5666, 0.5696, 0.7234], ["N", 0.7127, 0.8526, 0.623], ["Si", 0.5429, 0.4137, 0.7422], ["N", 0.0032, 0.9997, 0.9602], ["N", 0.9261, 0.2442, 0.8585], ["N", 0.5237, 0.655, 0.9078], ["Si", 0.6683, 0.6798, 0.638], ["N", 0.4646, 0.9681, 0.728], ["N", 0.3472, 0.695, 0.6303], ["N", 0.0233, 0.421, 0.6744], ["N", 0.0902, 0.1582, 0.8727], ["N", 0.3265, 0.1564, 0.6278], ["N", 0.2667, 0.4753, 0.7357], ["Si", 0.3741, 0.0771, 0.8001], ["Si", 0.1649, 0.1714, 0.9496], ["Si", 0.1157, 0.309, 0.8556], ["N", 0.943, 0.7465, 0.8621], ["Si", 0.9724, 0.0239, 0.6987], ["Si", 0.2023, 0.5595, 0.7584], ["N", 0.2285, 0.8453, 0.9645]]}, "structure_after_r2scan": {"lattice_angstrom": [[9.228, 5.328, 0.0], [-9.228, 5.328, 0.0], [0.0, 0.0, 46.62]], "sites_fractional": [["Si", 0.9907, 0.4997, 0.588], ["Si", 0.1627, 0.8447, 0.5905], ["Si", 0.0015, 0.0047, 0.5848], ["Si", 0.1682, 0.3441, 0.5885], ["Si", 0.3338, 0.6735, 0.591], ["Si", 0.3324, 0.1688, 0.5888], ["Si", 0.4972, 0.5075, 0.5879], ["Si", 0.6717, 0.8373, 0.5866], ["Si", 0.4964, 0.0003, 0.5881], ["Si", 0.6575, 0.3288, 0.5875], ["Si", 0.8254, 0.66, 0.5876], ["Si", 0.8363, 0.1714, 0.5882], ["C", 0.1638, 0.6719, 0.5778], ["C", 0.3318, 0.0031, 0.5741], ["C", 0.1696, 0.1745, 0.5746], ["C", 0.332, 0.5072, 0.5744], ["C", 0.4999, 0.8355, 0.5755], ["C", 0.4957, 0.3366, 0.575], ["C", 0.6653, 0.6681, 0.5732], ["C", 0.8343, 0.006, 0.5732], ["C", 0.6653, 0.1662, 0.575], ["C", 0.8267, 0.4969, 0.5735], ["C", 0.9942, 0.8316, 0.5744], ["C", 0.9997, 0.3377, 0.5741], ["Si", 0.1665, 0.668, 0.5351], ["Si", 0.3323, 0.9998, 0.534], ["Si", 0.1683, 0.169, 0.5339], ["Si", 0.333, 0.5017, 0.5341], ["Si", 0.4995, 0.8331, 0.5344], ["Si", 0.4987, 0.3336, 0.5342], ["Si", 0.6665, 0.6666, 0.5335], ["Si", 0.8333, 0.0012, 0.5333], ["Si", 0.6667, 0.1663, 0.5341], ["Si", 0.8318, 0.499, 0.5336], ["Si", 0.9993, 0.8321, 0.5339], ["Si", 1.0, 0.3339, 0.5339], ["C", 0.1667, 0.5, 0.5204], ["C", 0.3333, 0.8333, 0.5204], ["C", 0.1667, 1.0, 0.5204], ["C", 0.3333, 0.3333, 0.5204], ["C", 0.5, 0.6667, 0.5204], ["C", 0.5, 0.1667, 0.5204], ["C", 0.6667, 0.5, 0.5204], ["C", 0.8333, 0.8333, 0.5204], ["C", 0.6667, 1.0, 0.5204], ["C", 0.8333, 0.3333, 0.5204], ["C", 0.0, 0.6667, 0.5204], ["C", 0.0, 0.1667, 0.5204], ["Si", 0.1667, 0.5, 0.4798], ["Si", 0.3333, 0.8333, 0.4798], ["Si", 0.1667, 1.0, 0.4798], ["Si", 0.3333, 0.3333, 0.4798], ["Si", 0.5, 0.6667, 0.4798], ["Si", 0.5, 0.1667, 0.4798], ["Si", 0.6667, 0.5, 0.4798], ["Si", 0.8333, 0.8333, 0.4798], ["Si", 0.6667, 1.0, 0.4798], ["Si", 0.8333, 0.3333, 0.4798], ["Si", 0.0, 0.6667, 0.4798], ["Si", 0.0, 0.1667, 0.4798], ["C", 0.1667, 0.6667, 0.4663], ["C", 0.3333, 0.0, 0.4663], ["C", 0.1667, 0.1667, 0.4663], ["C", 0.3333, 0.5, 0.4663], ["C", 0.5, 0.8333, 0.4663], ["C", 0.5, 0.3333, 0.4663], ["C", 0.6667, 0.6667, 0.4663], ["C", 0.8333, 0.0, 0.4663], ["C", 0.6667, 0.1667, 0.4663], ["C", 0.8333, 0.5, 0.4663], ["C", 0.0, 0.8333, 0.4663], ["C", 0.0, 0.3333, 0.4663], ["Si", 0.1667, 0.6667, 0.4258], ["Si", 0.3333, 0.0, 0.4258], ["Si", 0.1667, 0.1667, 0.4258], ["Si", 0.3333, 0.5, 0.4258], ["Si", 0.5, 0.8333, 0.4258], ["Si", 0.5, 0.3333, 0.4258], ["Si", 0.6667, 0.6667, 0.4258], ["Si", 0.8333, 0.0, 0.4258], ["Si", 0.6667, 0.1667, 0.4258], ["Si", 0.8333, 0.5, 0.4258], ["Si", 0.0, 0.8333, 0.4258], ["Si", 0.0, 0.3333, 0.4258], ["C", 1.0, 0.5, 0.4124], ["C", 0.1667, 0.8333, 0.4124], ["C", 0.0, 0.0, 0.4124], ["C", 0.1667, 0.3333, 0.4124], ["C", 0.3333, 0.6667, 0.4124], ["C", 0.3333, 0.1667, 0.4124], ["C", 0.5, 0.5, 0.4124], ["C", 0.6667, 0.8333, 0.4124], ["C", 0.5, 1.0, 0.4124], ["C", 0.6667, 0.3333, 0.4124], ["C", 0.8333, 0.6667, 0.4124], ["C", 0.8333, 0.1667, 0.4124], ["Si", 1.0, 0.5, 0.3718], ["Si", 0.1667, 0.8333, 0.3718], ["Si", 0.0, 0.0, 0.3718], ["Si", 0.1667, 0.3333, 0.3718], ["Si", 0.3333, 0.6667, 0.3718], ["Si", 0.3333, 0.1667, 0.3718], ["Si", 0.5, 0.5, 0.3718], ["Si", 0.6667, 0.8333, 0.3718], ["Si", 0.5, 1.0, 0.3718], ["Si", 0.6667, 0.3333, 0.3718], ["Si", 0.8333, 0.6667, 0.3718], ["Si", 0.8333, 0.1667, 0.3718], ["C", 0.1667, 0.6667, 0.3583], ["C", 0.3333, 0.0, 0.3583], ["C", 0.1667, 0.1667, 0.3583], ["C", 0.3333, 0.5, 0.3583], ["C", 0.5, 0.8333, 0.3583], ["C", 0.5, 0.3333, 0.3583], ["C", 0.6667, 0.6667, 0.3583], ["C", 0.8333, 0.0, 0.3583], ["C", 0.6667, 0.1667, 0.3583], ["C", 0.8333, 0.5, 0.3583], ["C", 0.0, 0.8333, 0.3583], ["C", 0.0, 0.3333, 0.3583], ["H", 0.1667, 0.6667, 0.3353], ["H", 0.3333, 0.0, 0.3353], ["H", 0.1667, 0.1667, 0.3353], ["H", 0.3333, 0.5, 0.3353], ["H", 0.5, 0.8333, 0.3353], ["H", 0.5, 0.3333, 0.3353], ["H", 0.6667, 0.6667, 0.3353], ["H", 0.8333, 0.0, 0.3353], ["H", 0.6667, 0.1667, 0.3353], ["H", 0.8333, 0.5, 0.3353], ["H", 0.0, 0.8333, 0.3353], ["H", 0.0, 0.3333, 0.3353], ["Si", 0.0079, 0.5008, 0.9992], ["Si", 0.1761, 0.8311, 0.9976], ["Si", 0.0022, 0.9971, 0.9986], ["Si", 0.1636, 0.3283, 0.0001], ["Si", 0.3393, 0.664, 0.0004], ["Si", 0.3374, 0.1675, 0.0007], ["Si", 0.4982, 0.4921, 0.9991], ["Si", 0.6717, 0.8283, 0.9987], ["Si", 0.5036, 0.9986, 0.0024], ["Si", 0.6718, 0.3315, 0.0028], ["Si", 0.8319, 0.6591, 0.9993], ["Si", 0.8273, 0.1641, 0.9979], ["C", 0.1723, 0.6658, 0.0135], ["C", 0.3359, 0.9998, 0.0137], ["C", 0.1659, 0.163, 0.0133], ["C", 0.3328, 0.4949, 0.0132], ["C", 0.5045, 0.8296, 0.0134], ["C", 0.5036, 0.3325, 0.0141], ["C", 0.6658, 0.6609, 0.0133], ["C", 0.8347, 0.998, 0.0117], ["C", 0.6671, 0.164, 0.0156], ["C", 0.84, 0.5005, 0.0136], ["C", 0.0027, 0.8295, 0.0111], ["C", 0.998, 0.33, 0.0127], ["Si", 0.1676, 0.6666, 0.0538], ["Si", 0.333, 0.9995, 0.0541], ["Si", 0.1656, 0.1656, 0.0539], ["Si", 0.3331, 0.4992, 0.0539], ["Si", 0.5009, 0.8321, 0.054], ["Si", 0.5005, 0.3336, 0.0543], ["Si", 0.666, 0.6653, 0.0537], ["Si", 0.8333, 1.0, 0.0532], ["Si", 0.6671, 0.1662, 0.0549], ["Si", 0.8352, 0.5009, 0.054], ["Si", 0.0006, 0.8324, 0.053], ["Si", 0.9987, 0.3322, 0.0535], ["C", 0.1667, 0.5, 0.0674], ["C", 0.3333, 0.8333, 0.0674], ["C", 0.1667, 1.0, 0.0674], ["C", 0.3333, 0.3333, 0.0674], ["C", 0.5, 0.6667, 0.0674], ["C", 0.5, 0.1667, 0.0674], ["C", 0.6667, 0.5, 0.0674], ["C", 0.8333, 0.8333, 0.0674], ["C", 0.6667, 1.0, 0.0674], ["C", 0.8333, 0.3333, 0.0674], ["C", 0.0, 0.6667, 0.0674], ["C", 0.0, 0.1667, 0.0674], ["Si", 0.1667, 0.5, 0.108], ["Si", 0.3333, 0.8333, 0.108], ["Si", 0.1667, 1.0, 0.108], ["Si", 0.3333, 0.3333, 0.108], ["Si", 0.5, 0.6667, 0.108], ["Si", 0.5, 0.1667, 0.108], ["Si", 0.6667, 0.5, 0.108], ["Si", 0.8333, 0.8333, 0.108], ["Si", 0.6667, 1.0, 0.108], ["Si", 0.8333, 0.3333, 0.108], ["Si", 0.0, 0.6667, 0.108], ["Si", 0.0, 0.1667, 0.108], ["C", 0.1667, 0.6667, 0.1215], ["C", 0.3333, 0.0, 0.1215], ["C", 0.1667, 0.1667, 0.1215], ["C", 0.3333, 0.5, 0.1215], ["C", 0.5, 0.8333, 0.1215], ["C", 0.5, 0.3333, 0.1215], ["C", 0.6667, 0.6667, 0.1215], ["C", 0.8333, 0.0, 0.1215], ["C", 0.6667, 0.1667, 0.1215], ["C", 0.8333, 0.5, 0.1215], ["C", 0.0, 0.8333, 0.1215], ["C", 0.0, 0.3333, 0.1215], ["Si", 0.1667, 0.6667, 0.162], ["Si", 0.3333, 0.0, 0.162], ["Si", 0.1667, 0.1667, 0.162], ["Si", 0.3333, 0.5, 0.162], ["Si", 0.5, 0.8333, 0.162], ["Si", 0.5, 0.3333, 0.162], ["Si", 0.6667, 0.6667, 0.162], ["Si", 0.8333, 0.0, 0.162], ["Si", 0.6667, 0.1667, 0.162], ["Si", 0.8333, 0.5, 0.162], ["Si", 0.0, 0.8333, 0.162], ["Si", 0.0, 0.3333, 0.162], ["C", 1.0, 0.5, 0.1754], ["C", 0.1667, 0.8333, 0.1754], ["C", 0.0, 0.0, 0.1754], ["C", 0.1667, 0.3333, 0.1754], ["C", 0.3333, 0.6667, 0.1754], ["C", 0.3333, 0.1667, 0.1754], ["C", 0.5, 0.5, 0.1754], ["C", 0.6667, 0.8333, 0.1754], ["C", 0.5, 1.0, 0.1754], ["C", 0.6667, 0.3333, 0.1754], ["C", 0.8333, 0.6667, 0.1754], ["C", 0.8333, 0.1667, 0.1754], ["Si", 1.0, 0.5, 0.216], ["Si", 0.1667, 0.8333, 0.216], ["Si", 0.0, 0.0, 0.216], ["Si", 0.1667, 0.3333, 0.216], ["Si", 0.3333, 0.6667, 0.216], ["Si", 0.3333, 0.1667, 0.216], ["Si", 0.5, 0.5, 0.216], ["Si", 0.6667, 0.8333, 0.216], ["Si", 0.5, 1.0, 0.216], ["Si", 0.6667, 0.3333, 0.216], ["Si", 0.8333, 0.6667, 0.216], ["Si", 0.8333, 0.1667, 0.216], ["C", 0.1667, 0.6667, 0.2296], ["C", 0.3333, 0.0, 0.2296], ["C", 0.1667, 0.1667, 0.2296], ["C", 0.3333, 0.5, 0.2296], ["C", 0.5, 0.8333, 0.2296], ["C", 0.5, 0.3333, 0.2296], ["C", 0.6667, 0.6667, 0.2296], ["C", 0.8333, 0.0, 0.2296], ["C", 0.6667, 0.1667, 0.2296], ["C", 0.8333, 0.5, 0.2296], ["C", 0.0, 0.8333, 0.2296], ["C", 0.0, 0.3333, 0.2296], ["H", 0.1667, 0.6667, 0.2525], ["H", 0.3333, 0.0, 0.2525], ["H", 0.1667, 0.1667, 0.2525], ["H", 0.3333, 0.5, 0.2525], ["H", 0.5, 0.8333, 0.2525], ["H", 0.5, 0.3333, 0.2525], ["H", 0.6667, 0.6667, 0.2525], ["H", 0.8333, 0.0, 0.2525], ["H", 0.6667, 0.1667, 0.2525], ["H", 0.8333, 0.5, 0.2525], ["H", 0.0, 0.8333, 0.2525], ["H", 0.0, 0.3333, 0.2525], ["N", 0.3745, 0.2771, 0.7232], ["N", 0.5206, 0.1597, 0.6781], ["N", 0.2699, 0.4668, 0.8643], ["N", 0.8463, 0.4673, 0.9188], ["Si", 0.1789, 0.5577, 0.8782], ["Si", 0.0602, 0.6741, 0.8488], ["Si", 0.849, 0.824, 0.9472], ["N", 0.8612, 0.9197, 0.8406], ["Si", 0.9061, 0.6157, 0.7923], ["Si", 0.1542, 1.0, 0.6356], ["Si", 0.3955, 0.254, 0.8312], ["Si", 0.7018, 0.6877, 0.7045], ["Si", 0.8627, 0.0043, 0.6347], ["Si", 0.811, 0.7455, 0.8434], ["Si", 0.9832, 0.7674, 0.7287], ["N", 0.6823, 0.8069, 0.9611], ["N", 0.0156, 0.4999, 0.8593], ["Si", 0.6821, 0.7761, 0.8939], ["N", 0.7075, 0.306, 0.8659], ["Si", 0.8426, 0.44, 0.7488], ["Si", 0.703, 0.3238, 0.9031], ["N", 0.1494, 0.9394, 0.7237], ["N", 0.5509, 0.9114, 0.673], ["Si", 0.9637, 0.5163, 0.6901], ["Si", 0.6006, 0.5052, 0.8035], ["Si", 0.4125, 0.8485, 0.647], ["Si", 0.5335, 0.1754, 0.8561], ["N", 0.2279, 0.7116, 0.7563], ["N", 0.0616, 0.7308, 0.9216], ["N", 0.4187, 0.877, 0.914], ["Si", 0.3835, 0.4483, 0.7087], ["N", 0.5434, 0.415, 0.775], ["N", 0.8861, 0.3526, 0.8095], ["Si", 0.6822, 0.1625, 0.9554], ["N", 0.2684, 0.2362, 0.918], ["N", 0.868, 0.8309, 0.7172], ["Si", 0.5903, 0.0013, 0.8982], ["N", 0.3669, 0.8893, 0.7959], ["N", 0.1463, 0.5185, 0.9142], ["N", 0.8548, 0.8161, 0.9101], ["Si", 0.1589, 0.8693, 0.6888], ["Si", 0.2652, 0.111, 0.7405], ["Si", 0.8834, 0.0437, 0.8651], ["N", 0.21, 0.5512, 0.7967], ["Si", 0.2208, 0.717, 0.7943], ["Si", 0.0061, 0.3522, 0.6384], ["N", 0.1027, 0.9756, 0.6719], ["Si", 0.1252, 0.2763, 0.7427], ["N", 0.2269, 0.7344, 0.8668], ["N", 0.3477, 0.4813, 0.6766], ["N", 0.6848, 0.696, 0.6714], ["N", 0.049, 0.3493, 0.7639], ["N", 0.6388, 0.3117, 0.625], ["Si", 0.1512, 0.1623, 0.7973], ["N", 0.9055, 0.6347, 0.7549], ["N", 0.6398, 0.6689, 0.8624], ["N", 0.1157, 0.2717, 0.8166], ["N", 0.9472, 0.4661, 0.6242], ["N", 0.0469, 0.5107, 0.9629], ["Si", 0.3623, 0.9001, 0.7552], ["Si", 0.3765, 0.8553, 0.9491], ["Si", 0.9516, 0.2846, 0.7026], ["N", 0.1604, 0.3237, 0.9621], ["Si", 0.1844, 0.487, 0.9484], ["N", 0.1734, 0.3848, 0.6252], ["N", 0.7194, 0.9547, 0.8875], ["N", 0.0669, 0.7032, 0.8116], ["N", 0.329, 0.1887, 0.9647], ["N", 0.1514, 0.153, 0.7619], ["N", 0.3981, 0.2231, 0.867], ["N", 0.7739, 0.6334, 0.8125], ["N", 0.9509, 0.4278, 0.7223], ["Si", 0.0574, 0.38, 0.7992], ["N", 0.4922, 0.4887, 0.9608], ["N", 0.4975, 0.54, 0.6242], ["Si", 0.6791, 0.2853, 0.6952], ["N", 0.6761, 0.3484, 0.7303], ["N", 0.0293, 0.6959, 0.6984], ["N", 0.6769, 0.1621, 0.9181], ["N", 0.6902, 0.327, 0.9666], ["N", 0.0264, 0.1764, 0.7131], ["Si", 0.0202, 0.5629, 0.9293], ["Si", 0.0097, 0.8104, 0.8968], ["Si", 0.7909, 0.4646, 0.6382], ["N", 0.481, 0.0009, 0.6252], ["Si", 0.2379, 0.1361, 0.887], ["N", 0.7896, 0.442, 0.675], ["N", 0.4859, 0.0158, 0.8708], ["N", 0.0151, 0.0151, 0.6215], ["Si", 0.4928, 0.1602, 0.6406], ["N", 0.8216, 0.6505, 0.9615], ["N", 0.7921, 0.6195, 0.6243], ["Si", 0.4585, 0.9803, 0.6938], ["N", 0.3557, 0.0608, 0.763], ["N", 0.5862, 0.3779, 0.92], ["Si", 0.5219, 0.6556, 0.9467], ["Si", 0.4609, 0.531, 0.8602], ["N", 0.5106, 0.189, 0.8202], ["N", 0.7663, 0.1785, 0.6971], ["Si", 0.7327, 0.478, 0.9445], ["N", 0.3038, 0.8758, 0.6729], ["Si", 0.7199, 0.0268, 0.6792], ["Si", 0.3412, 0.5164, 0.6425], ["Si", 0.317, 0.8928, 0.8862], ["N", 0.4685, 0.4409, 0.8296], ["N", 0.8564, 0.4346, 0.7873], ["N", 0.1932, 0.9571, 0.8906], ["Si", 0.4297, 0.3249, 0.9393], ["N", 0.5242, 0.0022, 0.9657], ["N", 0.8688, 0.1697, 0.6259], ["N", 0.36, 0.6631, 0.9608], ["N", 0.8611, 0.0072, 0.6715], ["N", 0.2522, 0.1088, 0.814], ["Si", 0.8679, 0.341, 0.8478], ["N", 0.5663, 0.5461, 0.7219], ["N", 0.7127, 0.8449, 0.6226], ["Si", 0.5441, 0.3909, 0.7398], ["N", 0.0052, 0.9971, 0.96], ["N", 0.9259, 0.2237, 0.858], ["N", 0.5288, 0.6619, 0.9112], ["Si", 0.6682, 0.6721, 0.6373], ["N", 0.4691, 0.9462, 0.7273], ["N", 0.3488, 0.6854, 0.6297], ["N", 0.0239, 0.4021, 0.674], ["N", 0.0887, 0.1362, 0.8724], ["N", 0.3286, 0.1476, 0.6273], ["N", 0.2674, 0.4526, 0.7349], ["Si", 0.3758, 0.0552, 0.7988], ["Si", 0.1672, 0.1665, 0.9497], ["Si", 0.1128, 0.2848, 0.8544], ["N", 0.9464, 0.7293, 0.8632], ["Si", 0.9795, 0.9981, 0.6954], ["Si", 0.2017, 0.5343, 0.7576], ["N", 0.2254, 0.8467, 0.9621]]}, "definitions": "The barrier for holes is the channel's valence edge less the insulator's, and that for electrons is the insulator's conduction edge less the channel's. By our own rule, the glass's valence edge passes over one filled level for every 20 anions, which in oxides usually puts it 0.2 to 0.7 eV under the highest, and with nitrogen can put it further. Its conduction edge passes over up to as many empty levels that are spread over fewer than ten atoms.", "run_times": ["r²SCAN and HSE06 on the channel's crystal (8 atoms): 8 s on 16 vCPUs (Intel Xeon).", "melt, quench and vibrations of the glass with PET-MAD, 6 runs (133 atoms): 1,193 to 2,616 s each on 4 vCPUs (AMD EPYC, Intel Xeon).", "r²SCAN relaxation of the glass in the DFT code, 4 runs (133 atoms): 79 to 290 s each on 16 vCPUs (AMD EPYC, Intel Xeon).", "levels of the glass in the DFT code, once with HSE06 and twice with dielectric-dependent PBE0, 4 runs (133 atoms): 159 to 554 s each on 16 vCPUs (AMD EPYC).", "r²SCAN relaxation of the glass in the DFT code, with no result, 2 runs: 426 to 489 s each on 16 vCPUs (AMD EPYC, Intel Xeon).", "melt and quench of the insulator on the channel with PET-MAD, 10 runs (302 atoms): 826 to 3,247 s each on 16 vCPUs (AMD EPYC, Intel Xeon).", "r²SCAN relaxation of the stack in the DFT code, 10 runs (398 atoms): 139 to 497 s each on 16 vCPUs (AMD EPYC, Intel Xeon)."]}